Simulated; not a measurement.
{"material": "amorphous Hf₄₂Ti₃₁Ta₂₇ oxide", "family": "amorphous high-κ oxides", "design": {"base": "Hf", "second": "Ta", "second_percent": 27, "third": "Ti", "third_percent": 31, "fourth": null, "fourth_percent": 0, "nitrogen": 0}, "nominal_atomic_percent": {"Hf": 13.4, "O": 68.1, "Ta": 8.61, "Ti": 9.89}, "method": "One cell of this glass, which learned potentials quenched from the melt and DFT then relaxed. One cell's values scatter about the glass's. Springs kept the hot anions from pairing. So fast a quench leaves more disorder than a real glass has, and the composition may really crystallise or unmix. VASP then calculated the cells in r²SCAN+rVV10 at one k-point, without spin. A learned potential proposes how the ions follow a strain or a field, and directions in which it slides are pinned. That can leave one cell's modulus a fifth too high. The moduli are Voigt's averages, an upper bound. Neighbours are counted within 1.32 times the cation's usual distance to its three nearest anions, and their means are over the cations. The mean bond length averages each kind of bond's median. The formation energy is from the elements' crystals and molecules, with no correction. The electrons' responses are plain r²SCAN's. The spectrum is of independent electrons on a finer mesh, with the empty bands raised by HSE06's shift. Tauc's line is fitted where α is 30,000 to 200,000 per cm, and no gap is given where it ends well below the cells' lowest transitions. The index is at 633 nm, from ε∞ in a finite field, with that spectrum's dispersion.", "check_against_measurements": {"summary": "Against measurements on dense films and bulk glasses of oxides and oxynitrides, this method's mean error, and its root-mean-square error in a change, were: density 1% low and 5% (45 cases); Young's modulus 18% low and 21% (29 cases); index 1% high and 3% (34 cases); dielectric constant κ 3% low and 37% (76 cases); Tauc gap 13% low and 23% (31 cases, and 1 with no value). Over amorphous materials of all sorts, they were 1% high and 2% for 50 bond lengths, and 1% high and 13% for 53 coordination numbers. No formation energy or thermal conductivity was compared.", "properties": {"density": {"bar": "met", "least_change_taken_as_resolved": "12%"}, "Young's modulus": {"bar": "missed, with an error in a change of 21% (23% among films), against a bar of 11% and 64% for predicting no change", "least_change_taken_as_resolved": "26%"}, "refractive index": {"bar": "missed, with an error in a change of 4.1% among films, against a bar of 3.5% and 19% for predicting no change", "least_change_taken_as_resolved": "7%"}, "dielectric constant κ": {"bar": "missed, with an error in a change of 37% (45% among films), against a bar of 15% and 90% for predicting no change", "least_change_taken_as_resolved": "57%"}, "Tauc gap": {"bar": "missed, with an error in a change of 23%, against a bar of 9% and 39% for predicting no change", "least_change_taken_as_resolved": "26%"}, "mean bond length": {"bar": "missed, with an error in a change of 2.7% among films, against a bar of 2% and 22% for predicting no change", "least_change_taken_as_resolved": "4%"}, "mean coordination number": {"bar": "missed, with an error in a change of 13% (15% among films), against a bar of 10% and 69% for predicting no change", "least_change_taken_as_resolved": "17%"}}}, "atoms_in_the_cell": {"Hf": 13, "O": 66, "Ta": 8, "Ti": 10}, "density_g_per_cm3": 7.502, "mean_coordination": 5.903, "mean_bond_length_angstrom": 2.019, "formation_energy_ev_per_atom": -3.388, "static_dielectric_constant": 22.764, "refractive_index": 2.203, "tauc_gap_ev": 4.287, "electronic_dielectric_constant": 4.653, "hse06_gap_between_levels_at_gamma_ev": 4.431, "failures": ["It gave no elastic constants. They came out unstable, which this method's noise can cause."], "structure_from_the_learned_potential": {"cubic_cell_side_angstrom": 10.568, "positions_angstrom": {"Hf": [[4.157, 3.616, 8.297], [1.251, 1.662, 9.805], [8.944, 9.051, 6.009], [3.475, 6.663, 6.731], [1.497, 6.242, 9.266], [9.18, 3.702, 4.047], [2.579, 3.722, 4.58], [7.069, 5.816, 5.481], [9.362, 1.856, 1.253], [1.153, 9.594, 7.739], [7.298, 3.687, 9.584], [9.941, 5.61, 1.088], [8.011, 9.268, 0.069]], "O": [[2.386, 7.892, 8.036], [9.048, 5.316, 5.398], [7.861, 5.328, 8.176], [7.639, 2.254, 0.416], [2.977, 5.318, 8.255], [2.316, 9.405, 1.367], [9.545, 8.0, 0.899], [4.545, 3.438, 3.941], [6.219, 6.894, 4.002], [6.62, 3.951, 6.05], [9.746, 10.176, 10.085], [10.259, 2.736, 10.226], [0.282, 6.074, 7.203], [8.584, 1.883, 3.205], [0.088, 10.434, 5.911], [5.471, 6.265, 6.855], [7.998, 5.005, 0.445], [1.762, 1.859, 3.57], [3.156, 6.779, 0.062], [0.523, 4.469, 4.347], [0.363, 1.067, 8.085], [5.534, 9.978, 6.804], [8.23, 2.558, 8.216], [7.689, 7.638, 9.325], [6.13, 0.779, 2.004], [2.617, 10.239, 6.544], [8.11, 9.529, 4.159], [9.592, 7.613, 4.592], [8.651, 6.364, 2.545], [4.715, 8.842, 0.934], [0.815, 0.899, 1.192], [6.544, 1.29, 4.773], [3.612, 1.542, 1.327], [3.912, 8.141, 5.514], [7.318, 4.456, 3.662], [5.363, 9.532, 3.748], [9.43, 2.483, 5.626], [8.125, 0.105, 6.887], [8.657, 10.411, 1.772], [5.62, 6.331, 1.504], [7.859, 7.44, 6.625], [2.324, 5.632, 5.444], [1.293, 5.132, 0.412], [5.496, 2.253, 9.648], [3.426, 7.375, 2.832], [10.02, 8.476, 7.66], [7.165, 8.475, 1.872], [2.709, 2.773, 9.245], [2.73, 4.514, 2.671], [1.341, 7.839, 5.006], [7.025, 10.484, 9.441], [1.839, 10.215, 9.579], [9.793, 3.794, 2.07], [3.885, 3.811, 6.301], [10.012, 6.07, 9.614], [0.911, 6.661, 2.466], [1.159, 8.04, 10.187], [0.185, 9.16, 2.711], [2.587, 10.013, 3.851], [1.627, 2.451, 6.002], [5.59, 4.84, 9.203], [4.224, 10.254, 9.272], [4.864, 7.707, 9.025], [3.853, 1.233, 5.11], [5.202, 2.015, 7.312], [5.794, 3.751, 1.435]], "Ta": [[0.328, 6.135, 5.326], [5.344, 7.907, 2.593], [4.362, 9.94, 5.318], [8.96, 8.282, 2.838], [5.394, 2.699, 5.39], [5.604, 0.456, 8.409], [3.339, 8.684, 10.245], [9.3, 1.513, 7.146]], "Ti": [[2.382, 0.682, 2.269], [1.726, 0.887, 5.298], [6.877, 5.162, 1.991], [2.469, 5.919, 1.736], [5.439, 2.076, 0.992], [0.425, 9.372, 0.642], [7.335, 0.509, 3.316], [1.817, 8.34, 3.36], [8.993, 6.727, 8.214], [6.125, 6.597, 8.605]]}}, "structure_relaxed_by_dft": {"cubic_cell_side_angstrom": 10.548, "positions_angstrom": {"Hf": [[4.155, 3.616, 8.273], [1.272, 1.655, 9.815], [8.867, 9.042, 6.035], [3.498, 6.69, 6.739], [1.498, 6.228, 9.23], [9.173, 3.701, 4.045], [2.576, 3.726, 4.574], [7.054, 5.799, 5.442], [9.348, 1.862, 1.265], [1.127, 9.587, 7.723], [7.294, 3.694, 9.567], [9.928, 5.621, 1.091], [7.993, 9.222, 0.082]], "O": [[2.358, 7.892, 8.036], [9.041, 5.311, 5.387], [7.866, 5.305, 8.16], [7.623, 2.275, 0.436], [2.973, 5.306, 8.22], [2.334, 9.388, 1.368], [9.534, 7.961, 0.923], [4.547, 3.441, 3.908], [6.197, 6.883, 3.974], [6.623, 3.935, 6.036], [9.729, 10.104, 10.042], [10.249, 2.725, 10.217], [0.293, 6.036, 7.228], [8.548, 1.884, 3.213], [0.031, 10.429, 5.943], [5.466, 6.213, 6.794], [7.993, 5.005, 0.454], [1.755, 1.869, 3.563], [3.173, 6.765, 0.027], [0.538, 4.467, 4.346], [0.383, 1.073, 8.095], [5.518, 9.938, 6.782], [8.236, 2.558, 8.219], [7.671, 7.626, 9.308], [6.105, 0.792, 2.0], [2.583, 10.216, 6.515], [8.101, 9.518, 4.173], [9.581, 7.61, 4.633], [8.661, 6.343, 2.586], [4.74, 8.814, 0.885], [0.801, 0.875, 1.202], [6.485, 1.236, 4.772], [3.588, 1.528, 1.284], [3.888, 8.147, 5.49], [7.301, 4.445, 3.66], [5.354, 9.521, 3.713], [9.397, 2.472, 5.615], [8.073, 0.106, 6.957], [8.652, 10.401, 1.761], [5.626, 6.323, 1.467], [7.796, 7.419, 6.634], [2.333, 5.632, 5.457], [1.289, 5.13, 0.41], [5.512, 2.27, 9.603], [3.432, 7.357, 2.816], [10.0, 8.429, 7.633], [7.17, 8.464, 1.892], [2.726, 2.765, 9.235], [2.715, 4.503, 2.654], [1.351, 7.83, 5.018], [6.97, 10.465, 9.506], [1.818, 10.176, 9.58], [9.773, 3.793, 2.072], [3.868, 3.79, 6.27], [9.99, 6.084, 9.613], [0.936, 6.658, 2.468], [1.167, 7.995, 10.212], [0.198, 9.142, 2.723], [2.587, 10.0, 3.84], [1.597, 2.459, 6.004], [5.594, 4.852, 9.158], [4.206, 10.232, 9.216], [4.821, 7.679, 8.898], [3.806, 1.252, 5.106], [5.171, 2.003, 7.282], [5.768, 3.759, 1.397]], "Ta": [[0.342, 6.125, 5.344], [5.337, 7.904, 2.556], [4.35, 9.946, 5.284], [8.966, 8.264, 2.865], [5.384, 2.7, 5.371], [5.615, 0.453, 8.374], [3.32, 8.676, 10.2], [9.299, 1.503, 7.145]], "Ti": [[2.385, 0.679, 2.263], [1.704, 0.903, 5.287], [6.865, 5.152, 1.989], [2.48, 5.902, 1.708], [5.44, 2.08, 0.964], [0.427, 9.345, 0.648], [7.315, 0.501, 3.308], [1.83, 8.304, 3.364], [9.0, 6.701, 8.202], [6.134, 6.599, 8.535]]}}, "run_times": ["melt and quench on the learned potential PET-MAD-S 1.6 (with VASP's single points, to correct its pressure), 6 runs (97 to 101 atoms): 7,148 to 10,676 s each on 4 vCPUs (AMD EPYC).", "r²SCAN+rVV10 relaxation in VASP, 6 runs (97 to 101 atoms): 486 to 4,263 s each on 16 vCPUs (AMD EPYC, Intel Xeon).", "r²SCAN response to a field in VASP, 4 runs (97 to 101 atoms): 903 to 2,137 s each on 16 vCPUs (AMD EPYC, Intel Xeon).", "r²SCAN+rVV10 force constants in VASP, 4 runs (97 to 101 atoms): 569 to 2,149 s each on 16 vCPUs (AMD EPYC, Intel Xeon).", "r²SCAN+rVV10 elastic constants in VASP, 5 runs (97 to 101 atoms): 926 to 1,771 s each on 16 vCPUs (AMD EPYC, Intel Xeon).", "HSE06 levels in VASP, 4 runs (97 to 101 atoms): 177 to 321 s each on 16 vCPUs (AMD EPYC).", "r²SCAN optical spectrum in VASP, 4 runs (97 to 101 atoms): 550 to 977 s each on 16 vCPUs (AMD EPYC, Intel Xeon).", "r²SCAN+rVV10 elastic constants in VASP, with no result: 1,001 s on 16 vCPUs (Intel Xeon)."]}